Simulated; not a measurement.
{"formula": "MnIr5Ga4", "space_group": "P4/mmm", "property": "magnetic ground state among collinear orders", "method": {"name": "r²SCAN", "program": "dft", "known_error": "On metals of V to Ni other than oxides and halides in our tests, it told rightly whether a magnet has a net moment or is an antiferromagnet in 82 of 96, made strong magnets' net moments 14% too large on average, and gave moments to 13 of 22 that have no magnetic order. Its competing phases and elements may have used any of our builds. Put on one zero, their energies agreed within 0.13 meV per atom in nine of ten, but about one magnetic run in fifty ended in another state."}, "notes": ["The moments are spins alone, and a site's is that within a sphere whose radius is about 0.4 of its atom's shortest bond.", "A label such as Ir2 counts that element's sites, in the structure's order.", "The values with spin–orbit coupling rest on a further run, with no atom moved and the spins started along c. All the others leave it out.", "Plain r²SCAN's moments in the antiferromagnetic metals that we tested were about right where the measured ones are large, but 1 to 2 μB too high where those are about 2 μB or less. Plain r²SCAN also gives moments, small or large, to many metals that have no magnetic order."], "caution": "Some of these results are doubtful; see the notes after them.", "structure": {"cell": {"a": 3.034, "c": 15.102}, "sites": [["Mn", "1a", 0, 0, 0], ["Ir", "1d", 0.5, 0.5, 0.5], ["Ir", "2h", 0.5, 0.5, 0.1043], ["Ir", "2h", 0.5, 0.5, 0.3017], ["Ga", "2g", 0, 0, 0.1974], ["Ga", "2g", 0, 0, 0.3994]], "relaxed_in": "r²SCAN", "starting_structure": "a calculated one from the Alexandria database"}, "values": {"magnetic_order": "antiferromagnetic", "kind_of_order_is_decided_in_this_method": true, "net_moment_μB_per_formula_unit": 0.0, "site_moments_μB": {"Mn": [3.92, -3.92], "Ir2": [0.32, -0.32]}, "with_spin_orbit": {"sizes_of_spin_moments_μB": {"Mn": 3.91, "Ir": {"from": 0.0, "to": 0.31}}}, "without_it_on_the_same_k_points": {"sizes_of_spin_moments_μB": {"Mn": 3.93, "Ir": {"from": 0.0, "to": 0.31}}}, "list_of_orders": [{"order": "the ground state's order (spins opposed in none of the Mn–Mn pairs at 3.03 Å, none at 4.29 Å and all at 15.10 Å)", "energy_meV_per_magnetic_atom": -17.2}, {"order": "parallel spins", "energy_meV_per_magnetic_atom": 0}, {"order": "spins opposed in half of the Mn–Mn pairs at 3.03 Å, half at 4.29 Å and none at 15.10 Å", "energy_meV_per_magnetic_atom": 26}, {"order": "spins opposed in half of the Mn–Mn pairs at 3.03 Å, all at 4.29 Å and all at 15.10 Å", "energy_meV_per_magnetic_atom": 36}, {"order": "spins opposed in all of the Mn–Mn pairs at 3.03 Å, none at 4.29 Å and all at 15.10 Å", "energy_meV_per_magnetic_atom": 56}]}, "ground_state": {"method": "r²SCAN", "program": "dft", "energy_above_hull_meV_per_atom": 22}, "notes_on_the_results": {"notes": ["By their coarse meshes of k-points, the list's energies can be several meV off.", "Spins are parallel out to 13.57 Å, and opposed in all of the Mn–Mn pairs at 15.10 Å and in none at 15.17 Å. The spins form alternating (001) layers, 15.1 Å apart.", "This is the lowest state found from eight collinear starts. The list's distances and energies, per Mn, are from rougher runs with fewer k-points, on the structure relaxed from parallel spins. With the full k-points, and relaxed only where that promised a gain, this state lies 8.3 meV per Mn below parallel spins. Relaxing this order promised next to no gain, so its structure is the one to which the parallel start relaxed. The list leaves out further states, from +43 up."]}}